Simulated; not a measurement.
{"formula": "BiGaTe", "space_group": "Cm", "property": "point defect", "of": {"defect": "Te vacancy", "site": ["Te", "2a", 0.7798, 0, 0.2101]}, "method": {"name": "HSE06 supercell at one k-point, with the atoms held where r²SCAN+rVV10 left them after a search in PBEsol, and corrected for its size", "program": "VASP 6.6.1, with our DFT code for the band gap and the permittivities, and pydefect 0.10.1 for the correction", "known_error": "Seven anion vacancies' levels were 0.5 eV from measured ones on average."}, "notes": ["Charges from +2 to −4 were calculated, in a supercell of 48 atoms whose images lie 10.8 Å apart. There, at one mean-value k-point, away from Γ, VASP relaxed 23 defect structures with PBEsol, and then, with r²SCAN+rVV10, the best at each charge that the defect held. A relaxation stops, often at its first step in the second functional, once it is predicted to gain under 4 meV more in the first or 8 meV in the second, and that gain is counted. One that runs out of steps may have up to 50 meV left. The size correction (after Kumagai and Oba) uses a static permittivity of 9.5 to 13.8 by axis. Of two sites it is on the one that is lowest at a charge of 0, by 0.10 eV in PBEsol. Its other charges were started only there, and on another site its levels may differ.", "Only the nearest neighbours are listed, so longer bonds may be left out.", "The remaining notes are on the crystal's structure and ground state.", "The ground state's two gaps alone don't show whether spin–orbit coupling has inverted the bands.", "Without spin–orbit coupling, the gap in r²SCAN+rVV10 of a compound of Pb, Bi or Po can be far wider than the real one, as it is in PbTe and Bi₂Te₃.", "With spin–orbit coupling a gap in r²SCAN+rVV10 is usually too narrow, unless the bands are inverted, so it needn't be nearer the real one than the gap without."], "caution": "Some of these results are doubtful; see the notes after them.", "values": {"host_band_gap_eV": 1.5, "stable_charges": [2, 0, -1, -2], "transition_levels": [{"charges": "+2/0", "above_valence_band_eV": 0.2, "below_conduction_band_eV": 1.3}, {"charges": "0/-1", "above_valence_band_eV": 0.94, "below_conduction_band_eV": 0.55}, {"charges": "-1/-2", "above_valence_band_eV": 1.29, "below_conduction_band_eV": 0.2}]}, "structure": {"cell": {"a": 16.307, "b": 4.151, "c": 6.856, "beta": 115.49}, "sites": [["Bi", "2a", 0, 0, 0], ["Bi", "2a", 0.4931, 0, 0.678], ["Ga", "2a", 0.1836, 0, 0.2512], ["Ga", "2a", 0.674, 0, 0.7872], ["Te", "2a", 0.2502, 0, 0.6809], ["Te", "2a", 0.7798, 0, 0.2101]], "relaxed_in": "r²SCAN+rVV10", "starting_structure": "a calculated one from the Alexandria database"}, "ground_state": {"method": "r²SCAN+rVV10", "program": "our DFT code", "energy_above_hull_meV_per_atom": 52, "magnetic_order": "none"}, "notes_on_the_results": {"notes": ["VASP then ran HSE06 on five of the defect's structures and on the perfect cell, with the atoms held. Those are the states that were stable in r²SCAN or might become so, and the hybrid hasn't tested any other charge. The valence-band top is the perfect cell's highest level, moved by r²SCAN's step from its k-point to the true top, and the gap of 1.5 eV is HSE06's by our DFT code. These values leave out spin–orbit coupling, which narrows the ground state's gap by 0.59 eV.", "As the Fermi level rises through the gap, the defect's charge goes from +2 to 0, then −1, then −2. (+2/0) lies 0.20 eV above the valence-band top and 1.30 eV below the conduction-band bottom. It takes more than one electron at once (negative U), and there the charge +1 lies 0.35 eV higher. (0/−1) lies 0.94 eV above the valence-band top and 0.55 eV below the conduction-band bottom. (−1/−2) lies 1.29 eV above the valence-band top and 0.20 eV below the conduction-band bottom.", "Counting from the valence-band top, the study from r²SCAN+rVV10's energies, in the same gap, has (+2/0) at 0.08 eV; (0/−1) at 0.84 eV; (−1/−2) at 1.19 eV.", "At a charge of 0, its 3 nearest Ga (at first 2.66 to 2.69 Å away) move by 0.1 to 0.6 Å inwards. At a charge of −1, with one unpaired electron and 73% of the atoms' spin on two Bi and two Ga, its 3 nearest Ga (at first 2.66 to 2.69 Å away) move by 0.2 to 0.7 Å inwards. At a charge of −2, one Ga atom nearby moves 1.2 Å towards the site, and then has 2 Ga at 2.54 Å and 1 Bi at 2.77 Å. At a charge of +2, its 3 nearest Ga (at first 2.66 to 2.69 Å away) move by 0.4 to 0.7 Å outwards.", "That near the valence-band top, and at so high a charge, (+2/0) may not lie in the gap at all, given the error of the correction for the cell's size. That near the conduction-band bottom, and at so high a charge, (−1/−2) may not lie in the gap at all, given the error of the correction for the cell's size."]}, "run_times": {"this_property": ["Our DFT code, r²SCAN single point, 2 runs (6 atoms): 8 s (48 k-points) and 18 s (200 k-points) on 4 vCPUs (AMD EPYC).", "Our DFT code, r²SCAN single point with band energies, 5 runs (6 atoms): from 10 s (48 k-points, bands at 11 k-points) to 24 s (135 k-points, bands at 4 k-points) on 4 vCPUs, summing to 90 s.", "Our DFT code, HSE06 single point with band energies (6 atoms, 80 k-points, bands at 5 k-points): 3.4 min on 16 vCPUs (Intel Xeon).", "Our DFT code, r²SCAN DFPT Γ-point phonons, permittivity and Born charges with their ground state (6 atoms, 135 k-points, 525-point k-mesh for the density and further k-points of its own for the field's response): 2.6 min on 16 vCPUs (Intel Xeon).", "pydefect, finite-size charge corrections, 28 runs: 2 s each on 4 vCPUs (Intel Xeon), summing to 56 s.", "Its runs, timed or not, include those on the perfect crystal, and the semilocal search for the defect's structures."]}}